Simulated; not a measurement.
{"formula": "Mg4AgAu15", "space_group": "P4/mmm", "property": "Bader charges", "method": {"name": "r²SCAN, with Bader's analysis of the density", "program": "our DFT code", "known_error": "In our tests on over 100 crystals, our DFT code's and VASP's mean charges of an element differed by 0.01 e in the median, and by about 0.3 e at most, in perchlorates, where our DFT code's match a calculation with all the electrons."}, "notes": ["Sites are numbered by element in the order of the structure's list, and are given only where an element's atoms differ by 0.05 e or more.", "A Bader charge is not an oxidation state: in a salt it's usually smaller, and in an alloy it also counts how the atoms share the space.", "Our own script averages the atoms' charges, and gives any maximum of the density on a bond between two like atoms of a non-metal or metalloid to those atoms.", "Electrons between the atoms, as in an electride, count as an atom's unless the density has a maximum there.", "The values leave out spin–orbit coupling."], "structure": {"cell": {"a": 4.107, "c": 20.531}, "sites": [["Mg", "2g", 0, 0, 0.1992], ["Mg", "2g", 0, 0, 0.4], ["Ag", "1a", 0, 0, 0], ["Au", "1c", 0.5, 0.5, 0], ["Au", "2e", 0, 0.5, 0.5], ["Au", "2h", 0.5, 0.5, 0.2007], ["Au", "2h", 0.5, 0.5, 0.4001], ["Au", "4i", 0, 0.5, 0.1016], ["Au", "4i", 0, 0.5, 0.3002]], "relaxed_in": "r²SCAN", "starting_structure": "a calculated one from the Alexandria database"}, "values": {"mean_charges_e": {"Mg": 1.65, "Ag": 0.28, "Au": -0.46}, "charges_of_unlike_sites_e": {"Au1": -0.13, "Au2": -0.55, "Au3": -0.52, "Au4": -0.55, "Au5": -0.33, "Au6": -0.54}, "mean_basin_volumes_Å3": {"Mg": 5.6, "Ag": 15.3, "Au": 20.6}}, "ground_state": {"method": "r²SCAN", "program": "our DFT code", "energy_above_hull_meV_per_atom": 14, "magnetic_order": "none"}, "run_times": {"this_property": ["Our DFT code, r²SCAN single point with Bader charges (20 atoms, 676 k-points): 53 s on 16 vCPUs (Intel Xeon)."]}}